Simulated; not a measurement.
{"formula": "Bi2W2O9", "space_group": "Pbcn", "property": "point defect", "of": {"defect": "interstitial W"}, "method": {"name": "HSE06 supercell at one k-point, with the atoms held where r²SCAN left them after a search in PBEsol, and corrected for its size", "program": "VASP 6.6.1, with our DFT code for the band gap and the permittivities, and pydefect 0.10.1 for the correction", "known_error": "This sort of defect wasn't checked systematically, but donors' levels deeper than 0.1 eV were 0.3 eV from measured ones on average, and anion vacancies' 0.5 eV."}, "notes": ["Charges from +6 to 0 were calculated, in a supercell of 208 atoms whose images lie 10.9 Å apart. There, at one mean-value k-point, away from Γ, VASP relaxed 17 defect structures with PBEsol, and then, with r²SCAN, the best at each charge that the defect held. A relaxation stops, often at its first step in the second functional, once it is predicted to gain under 4 meV more in the first or 8 meV in the second, and that gain is counted. One that runs out of steps may have up to 50 meV left. The size correction (after Kumagai and Oba) uses a static permittivity of 31 to 56 by axis.", "Each charge's spin was chosen at a k-point that splits degenerate levels, and in PBEsol unless another came close there, so a higher one may be the true one. Only its likeliest places were calculated, so a lower one may have been missed. Only the nearest neighbours are listed, so longer bonds may be left out."], "caution": "Some of these results are doubtful; see the notes after them.", "structure": {"cell": {"a": 23.837, "b": 5.437, "c": 5.458}, "sites": [["Bi", "8d", 0.1963, 0.2282, 0.134], ["W", "8d", 0.0764, 0.2543, 0.6666], ["O", "4c", 0, 0.6911, 0.25], ["O", "8d", 0.0655, 0.0423, 0.4256], ["O", "8d", 0.0879, 0.4695, 0.9937], ["O", "8d", 0.1514, 0.1809, 0.7269], ["O", "8d", 0.2498, 0.0121, 0.414]], "relaxed_in": "r²SCAN", "starting_structure": "a measured one from the Crystallography Open Database"}, "values": {"host_band_gap_eV": 3.57, "stable_charges": [6, 5, 4, 2, 1, 0], "further_charges_may_be_stable": true, "transition_levels": [{"charges": "+6/+5", "above_valence_band_eV": 1.84, "below_conduction_band_eV": 1.73}, {"charges": "+5/+4", "above_valence_band_eV": 1.98, "below_conduction_band_eV": 1.59}, {"charges": "+4/+2", "above_valence_band_eV": 2.59, "below_conduction_band_eV": 0.98}, {"charges": "+2/+1", "above_valence_band_eV": 2.78, "below_conduction_band_eV": 0.79}, {"charges": "+1/0", "above_valence_band_eV": null, "below_conduction_band_eV": null}]}, "ground_state": {"method": "r²SCAN", "program": "our DFT code", "energy_above_hull_meV_per_atom": 0, "magnetic_order": "none"}, "notes_on_the_results": {"notes": ["VASP then ran HSE06 on seven of the defect's structures and on the perfect cell, with the atoms held. Those are the states that were stable in r²SCAN or might become so, with any other spin that lay lowest in PBEsol but that neither of the two could hold, and the hybrid hasn't tested any other charge. The valence-band top is the perfect cell's highest level, moved by r²SCAN's step from its k-point to the true top, and the gap of 3.6 eV is HSE06's by our DFT code. These values leave out spin–orbit coupling, which narrows the ground state's gap by 0.09 eV.", "A carrier that is widely spread in r²SCAN isn't shown to be localised in the hybrid. In so small a cell its exchange with itself and the size correction then make its level too deep, so that isn't settled.", "As the Fermi level rises through the gap, the defect's charge goes from +6 to +5, then +4, then +2, then +1, then 0. (+6/+5) lies 1.84 eV above the valence-band top and 1.73 eV below the conduction-band bottom. (+5/+4) lies 1.98 eV above the valence-band top and 1.59 eV below the conduction-band bottom. (+4/+2) lies 2.59 eV above the valence-band top and 0.98 eV below the conduction-band bottom. It takes more than one electron at once, but there the charge +3 lies 0.08 eV higher, so near that a negative U isn't shown. (+2/+1) lies 2.78 eV above the valence-band top and 0.79 eV below the conduction-band bottom. (+1/0) isn't settled, and came out 3.46 eV above the valence-band top and 0.10 eV below the conduction-band bottom. No negative state was found to be stable in the gap.", "Counting from the valence-band top, the study from r²SCAN's energies, in the same gap, has (+6/+5) at 1.67 eV; (+5/+4) at 1.93 eV; (+4/+3) at 2.54 eV; (+3/+2) at 2.61 eV; (+2/+1) at 3.37 eV; (+1/0) at 3.48 eV. Not all of that study's levels are settled.", "At a charge of +4, it has 6 O at 1.83 to 2.09 Å. At a charge of +5, with one unpaired electron and 56% of the atoms' spin on three W, it has 6 O at 1.83 to 2.08 Å. At a charge of +2, with two unpaired electrons and 38% of the atoms' spin on one W, it has 6 O at 1.85 to 2.16 Å. At a charge of +6, it has 5 O at 1.77 to 1.93 Å, and one Bi atom has moved 1.2 Å away from it. At a charge of +1, with one unpaired electron and 81% of the atoms' spin on one W, it has 6 O at 1.83 to 2.14 Å.", "At a charge of +5, HSE06 leaves a force of 0.7 eV/Å, net of any in the perfect cell, on an atom, so that state might gain up to some tenths of an eV by relaxing.", "Where W has a partly filled d or f shell, its levels are less sure, since its structures and spins come from semilocal functionals, and a hybrid too can misplace such a shell. No run was made at a negative charge, since the search stops where PBEsol shows no level of the defect's own for more electrons, so such a state isn't ruled out. At a charge of +6 the correction for the cell's size is 1.1 eV. It takes the charge as a point, and hasn't been tested here at so high a charge, so what rests on that state is less sure than usual.", "The charge +5 is stable by only 0.07 eV, which is within this method's error, so it may not be stable at all. In such a compound of Bi and W, HSE06's gap may be too wide as well as too narrow, and the levels' depths err with it.", "The remaining notes are on the crystal's structure and ground state.", "Without spin–orbit coupling, a wide gap in r²SCAN of an oxide of Bi is typically within about 10% of the measured edge of absorption."]}, "run_times": {"this_property": ["Our DFT code, r²SCAN single point (52 atoms, 18 k-points): 34 s on 4 vCPUs (AMD EPYC).", "Our DFT code, HSE06 single point with band energies (52 atoms, 18 k-points, bands at 4 k-points): 5.3 min on 32 vCPUs (AMD EPYC).", "Our DFT code, r²SCAN single point with band energies (52 atoms, 30 k-points, bands at 4 k-points): 18 s on 16 vCPUs (AMD EPYC).", "Our DFT code, r²SCAN DFPT Γ-point phonons, permittivity and Born charges with their ground state (52 atoms, 24 k-points, further k-points of its own for the field's response): 6.8 min on 16 vCPUs (AMD EPYC).", "pydefect, finite-size charge corrections, 27 runs: 3 to 6 s each on 4 vCPUs, summing to 1.8 min.", "Its runs, timed or not, include those on the perfect crystal, and the semilocal search for the defect's structures."]}}